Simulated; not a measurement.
{"material": "amorphous Al₄₆Hf₂₇Ti₂₇ oxide", "family": "amorphous high-κ oxides", "design": {"base": "Al", "second": "Hf", "second_percent": 27, "third": "Ti", "third_percent": 27, "fourth": null, "fourth_percent": 0, "nitrogen": 0}, "nominal_atomic_percent": {"Al": 16.61, "Hf": 9.75, "O": 63.9, "Ti": 9.75}, "method": "One cell of this glass, which learned potentials quenched from the melt and DFT then relaxed. One cell's values scatter about the glass's. Springs kept the hot anions from pairing. So fast a quench leaves more disorder than a real glass has, and the composition may really crystallise or unmix. VASP then calculated the cells in r²SCAN+rVV10 at one k-point, without spin. A cell counts as relaxed if no force is over 0.15 eV/Å. A learned potential proposes how the ions follow a strain or a field, and directions in which it slides are pinned. That can leave one cell's modulus a fifth too high. The moduli are Voigt's averages, an upper bound. Neighbours are counted within 1.32 times the cation's usual distance to its three nearest anions, and their means are over the cations. The mean bond length averages each kind of bond's median. The formation energy is from the elements' crystals and molecules, whose runs had their own cutoff and k-meshes, with no correction. The electrons' responses are plain r²SCAN's. The spectrum is of independent electrons on a finer mesh, with the empty bands raised by HSE06's shift. Tauc's line is fitted where α is 30,000 to 200,000 per cm, and no gap is given where it ends well below the cells' lowest transitions. The index is at 633 nm, from ε∞ in a finite field, with that spectrum's dispersion.", "check_against_measurements": {"summary": "Against measurements on dense films and bulk glasses of oxides and oxynitrides, this method's mean error, and its root-mean-square error in a change, were: density 1% low and 5% (45 cases); Young's modulus 18% low and 21% (29 cases); index 1% high and 3% (34 cases); dielectric constant κ 3% low and 37% (76 cases); Tauc gap 13% low and 23% (31 cases, and 1 with no value). Over amorphous materials of all sorts, they were 1% high and 2% for 50 bond lengths, and 1% high and 13% for 53 coordination numbers. No formation energy or thermal conductivity was compared.", "properties": {"density": {"bar": "met", "least_change_taken_as_resolved": "12%"}, "Young's modulus": {"bar": "missed, with an error in a change of 21% (23% among films), against a bar of 11% and 64% for predicting no change", "least_change_taken_as_resolved": "26%"}, "refractive index": {"bar": "missed, with an error in a change of 4.1% among films, against a bar of 3.5% and 19% for predicting no change", "least_change_taken_as_resolved": "7%"}, "dielectric constant κ": {"bar": "missed, with an error in a change of 37% (45% among films), against a bar of 15% and 90% for predicting no change", "least_change_taken_as_resolved": "57%"}, "Tauc gap": {"bar": "missed, with an error in a change of 23%, against a bar of 9% and 39% for predicting no change", "least_change_taken_as_resolved": "26%"}, "mean bond length": {"bar": "missed, with an error in a change of 2.7% among films, against a bar of 2% and 22% for predicting no change", "least_change_taken_as_resolved": "4%"}, "mean coordination number": {"bar": "missed, with an error in a change of 13% (15% among films), against a bar of 10% and 69% for predicting no change", "least_change_taken_as_resolved": "17%"}}}, "atoms_in_the_cell": {"Al": 18, "Hf": 10, "O": 65, "Ti": 9}, "density_g_per_cm3": 5.277, "youngs_modulus_gpa": 156.715, "mean_coordination": 5.432, "mean_bond_length_angstrom": 1.944, "formation_energy_ev_per_atom": -3.398, "static_dielectric_constant": 14.315, "refractive_index": 1.971, "tauc_gap_ev": 4.426, "bulk_modulus_gpa": 133.097, "shear_modulus_gpa": 60.101, "electronic_dielectric_constant": 3.759, "hse06_gap_between_levels_at_gamma_ev": 4.36, "failures": [], "structure_from_the_learned_potential": {"cubic_cell_side_angstrom": 10.578, "positions_angstrom": {"Al": [[5.693, 2.378, 3.0], [0.304, 4.417, 0.467], [6.704, 6.536, 0.957], [5.036, 4.928, 2.658], [0.538, 4.841, 4.972], [7.924, 4.703, 3.729], [9.268, 9.328, 1.01], [1.095, 7.809, 6.05], [4.837, 7.118, 7.205], [1.465, 0.911, 8.118], [4.694, 0.501, 4.476], [3.801, 9.452, 6.42], [6.228, 4.693, 6.683], [2.31, 9.309, 3.707], [9.517, 6.538, 2.478], [10.022, 1.616, 10.456], [7.375, 6.265, 8.899], [6.412, 10.071, 1.93]], "Hf": [[3.486, 5.281, 10.437], [5.026, 2.081, 0.143], [6.181, 8.117, 3.932], [2.678, 2.98, 2.559], [8.617, 6.406, 6.205], [6.338, 9.452, 9.492], [3.351, 4.21, 7.569], [2.702, 8.349, 8.875], [3.492, 6.409, 4.672], [9.332, 9.238, 4.394]], "O": [[9.66, 8.315, 2.443], [7.748, 5.446, 10.439], [5.236, 3.199, 6.921], [3.223, 7.435, 0.225], [6.556, 7.497, 9.912], [6.414, 3.945, 3.185], [7.328, 4.459, 8.134], [1.832, 4.178, 6.312], [3.8, 6.237, 8.564], [2.626, 10.124, 7.674], [8.141, 2.151, 6.623], [9.79, 8.455, 10.153], [2.88, 7.823, 6.462], [5.025, 0.277, 6.286], [10.456, 5.83, 1.277], [3.272, 7.83, 3.273], [7.891, 7.741, 4.871], [5.108, 9.836, 3.25], [4.057, 1.98, 3.738], [5.906, 7.995, 1.855], [9.907, 8.017, 6.163], [8.61, 10.479, 5.86], [2.524, 9.736, 2.024], [5.108, 5.695, 1.038], [10.052, 4.924, 6.499], [1.845, 4.579, 8.885], [7.584, 9.64, 3.264], [3.386, 4.781, 3.478], [5.532, 0.9, 9.041], [0.963, 7.77, 8.038], [4.324, 3.705, 9.511], [9.995, 2.916, 1.146], [7.583, 9.782, 0.566], [7.981, 9.766, 8.333], [3.011, 2.065, 7.751], [10.018, 4.093, 9.47], [6.792, 3.013, 0.022], [6.52, 6.528, 7.313], [6.394, 1.427, 4.385], [3.165, 1.569, 0.832], [10.493, 10.351, 7.977], [3.174, 10.207, 4.906], [0.295, 2.174, 7.405], [4.567, 3.38, 1.733], [1.333, 1.451, 2.49], [4.929, 9.796, 0.456], [10.216, 0.23, 0.956], [1.438, 6.369, 4.983], [4.513, 5.484, 6.289], [9.651, 0.744, 3.807], [4.723, 8.696, 8.155], [0.855, 8.992, 4.594], [2.056, 4.261, 0.935], [7.769, 6.098, 2.411], [8.737, 1.755, 9.281], [0.872, 3.559, 3.725], [8.764, 3.066, 3.863], [9.583, 5.66, 4.101], [2.014, 9.675, 10.129], [7.379, 4.953, 5.411], [6.082, 1.24, 1.719], [8.847, 6.9, 8.181], [1.07, 1.499, 9.806], [5.375, 6.276, 3.778], [5.032, 8.148, 5.622]], "Ti": [[4.739, 1.559, 7.518], [8.033, 3.722, 9.645], [8.13, 1.523, 4.939], [9.836, 8.52, 8.432], [10.28, 2.256, 2.958], [0.415, 3.925, 7.789], [3.979, 8.559, 1.494], [8.904, 0.73, 7.642], [1.752, 0.396, 0.765]]}}, "structure_relaxed_by_dft": {"cubic_cell_side_angstrom": 10.559, "positions_angstrom": {"Al": [[5.69, 2.376, 2.985], [0.302, 4.398, 0.462], [6.687, 6.54, 0.952], [5.015, 4.921, 2.651], [0.535, 4.823, 4.974], [7.909, 4.698, 3.715], [9.242, 9.308, 1.024], [1.088, 7.792, 6.052], [4.842, 7.102, 7.197], [1.46, 0.904, 8.101], [4.685, 0.503, 4.466], [3.801, 9.433, 6.404], [6.22, 4.672, 6.667], [2.301, 9.298, 3.696], [9.516, 6.528, 2.48], [9.985, 1.61, 10.441], [7.367, 6.252, 8.89], [6.396, 10.05, 1.918]], "Hf": [[3.471, 5.273, 10.42], [5.008, 2.076, 0.136], [6.178, 8.1, 3.912], [2.667, 2.982, 2.565], [8.595, 6.394, 6.2], [6.332, 9.449, 9.46], [3.347, 4.205, 7.555], [2.699, 8.325, 8.846], [3.49, 6.413, 4.672], [9.313, 9.22, 4.399]], "O": [[9.661, 8.301, 2.45], [7.738, 5.435, 10.43], [5.229, 3.183, 6.907], [3.211, 7.415, 0.215], [6.541, 7.484, 9.887], [6.402, 3.945, 3.164], [7.314, 4.445, 8.123], [1.821, 4.148, 6.304], [3.788, 6.228, 8.54], [2.627, 10.106, 7.658], [8.135, 2.172, 6.608], [9.768, 8.437, 10.151], [2.878, 7.81, 6.452], [5.028, 0.272, 6.271], [10.441, 5.813, 1.272], [3.264, 7.824, 3.269], [7.876, 7.733, 4.869], [5.107, 9.821, 3.246], [4.053, 1.98, 3.727], [5.893, 7.994, 1.843], [9.882, 8.009, 6.16], [8.589, 10.471, 5.864], [2.524, 9.723, 2.018], [5.1, 5.686, 1.03], [10.028, 4.907, 6.492], [1.837, 4.577, 8.864], [7.586, 9.628, 3.243], [3.375, 4.775, 3.474], [5.524, 0.897, 9.023], [0.96, 7.745, 8.018], [4.314, 3.702, 9.486], [9.978, 2.909, 1.143], [7.565, 9.758, 0.555], [7.982, 9.744, 8.312], [2.992, 2.065, 7.752], [10.005, 4.083, 9.446], [6.773, 3.017, 0.033], [6.52, 6.51, 7.296], [6.384, 1.428, 4.376], [3.156, 1.563, 0.81], [10.484, 10.32, 7.968], [3.169, 10.19, 4.897], [0.272, 2.145, 7.372], [4.549, 3.377, 1.719], [1.333, 1.441, 2.492], [4.923, 9.783, 0.449], [10.189, 0.228, 0.959], [1.433, 6.35, 4.995], [4.51, 5.466, 6.28], [9.644, 0.74, 3.83], [4.722, 8.685, 8.136], [0.852, 8.974, 4.59], [2.049, 4.235, 0.927], [7.757, 6.111, 2.41], [8.711, 1.757, 9.263], [0.868, 3.545, 3.729], [8.742, 3.061, 3.836], [9.567, 5.645, 4.096], [2.021, 9.648, 10.115], [7.363, 4.944, 5.392], [6.07, 1.237, 1.706], [8.839, 6.88, 8.174], [1.055, 1.494, 9.786], [5.36, 6.265, 3.769], [5.027, 8.126, 5.613]], "Ti": [[4.719, 1.548, 7.503], [8.015, 3.716, 9.639], [8.119, 1.533, 4.931], [9.81, 8.504, 8.429], [10.262, 2.238, 2.959], [0.409, 3.908, 7.774], [3.955, 8.554, 1.475], [8.91, 0.741, 7.616], [1.74, 0.403, 0.756]]}}, "run_times": ["melt and quench on the learned potential PET-MAD-S 1.6 (with VASP's single points, to correct its pressure), 6 runs (97 to 102 atoms): 2,945 to 9,471 s each on 4 vCPUs (AMD EPYC, Intel Xeon).", "r²SCAN+rVV10 relaxation in VASP, 6 runs (97 to 102 atoms): 522 to 3,463 s each on 16 vCPUs (AMD EPYC, Intel Xeon).", "r²SCAN response to a field in VASP, 4 runs (97 to 102 atoms): 1,042 to 2,124 s each on 16 vCPUs (AMD EPYC, Intel Xeon).", "r²SCAN+rVV10 force constants in VASP, 4 runs (97 to 102 atoms): 422 to 1,188 s each on 16 vCPUs (AMD EPYC, Intel Xeon).", "r²SCAN+rVV10 elastic constants in VASP, 6 runs (97 to 102 atoms): 854 to 2,165 s each on 16 vCPUs (AMD EPYC, Intel Xeon).", "HSE06 levels in VASP, 4 runs (97 to 102 atoms): 171 to 273 s each on 16 vCPUs (AMD EPYC, Intel Xeon).", "r²SCAN optical spectrum in VASP, 4 runs (97 to 102 atoms): 605 to 858 s each on 16 vCPUs (AMD EPYC)."]}